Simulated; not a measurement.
{"formula": "Si(PO4)(OH)", "space_group": "C2/c", "property": "Seebeck coefficient against doping and temperature", "of": {"carriers": "electrons"}, "method": {"name": "Boltzmann equation at a constant relaxation time, on r²SCAN's bands with spin–orbit coupling", "program": "The DFT code and BoltzTraP2 26.3.1", "known_error": "In our only tests with gaps over 1 eV in r²SCAN, on three oxides and TiCoSb, whose gaps reach 2.2 eV, it fell short of all 14 measured coefficients, typically by a third."}, "notes": ["BoltzTraP2 interpolated the bands from 275 k-points that symmetry leaves distinct, and misses further points near the edges by about 1 meV.", "Each mass is that of one parabolic band with as many electrons and the same conductivity or Seebeck coefficient.", "The values without an axis are for grains of all orientations side by side. In so low a symmetry the axes are the conductivity's principal ones, which are found anew at each doping and temperature.", "While one sign of carrier conducts, the coefficient depends on how the relaxation time changes with energy, and not on its length. The second set of values has scattering in proportion to the density of states, which in doped crystals missed measurements by more, nearly always falling short, and sometimes had the wrong sign.", "The highest power factor is sought among the dopings of 10¹⁷ to 10²¹ per cm³ that give the coefficient the carriers' own sign, and leave the Fermi level within 0.5 eV of the gap.", "Doping only moves the Fermi level in the static crystal's bands, which is crude at 10²¹ per cm³. Phonon drag and polarons are left out, and whether the crystal can be so doped or so heated isn't calculated.", "The remaining notes are on the crystal's structure and ground state.", "The gap in r²SCAN is typically 20 to 30% too narrow, by our tests."], "caution": "Some of these results are doubtful; see the notes after them.", "structure": {"cell": {"a": 6.854, "b": 6.91, "c": 6.86, "beta": 119.65}, "sites": [["H", "4e", 0, 0.5248, 0.25], ["Si", "4c", 0.25, 0.25, 0], ["P", "4e", 0, 0.12, 0.25], ["O", "4e", 0, 0.6655, 0.25], ["O", "8f", 0.1022, 0.2566, 0.1504], ["O", "8f", 0.1793, 0.0089, 0.9317]], "relaxed_in": "r²SCAN", "starting_structure": "a calculated one from the Materials Project"}, "values": {"net_doping_per_cm3": [1e+18, 1e+19, 1e+20, 1e+21], "seebeck_coefficient_microvolt_per_K": {"300 K": [-399, -209, -66, null], "600 K": [-489, -294, -121, null], "900 K": [-542, -346, -162, null]}, "seebeck_coefficient_with_scattering_by_density_of_states_microvolt_per_K": {"300 K": [-349, -166, -42, null], "600 K": [-440, -247, -84, null], "900 K": [-492, -296, -119, null]}, "seebeck_coefficient_by_axis_microvolt_per_K": {"best conducting": {"300 K": [-399, -209, -67, null], "600 K": [-490, -294, -122, null], "900 K": [-544, -347, -164, null]}, "second": {"300 K": [-399, -208, -66, null], "600 K": [-489, -293, -120, null], "900 K": [-542, -345, -162, null]}, "third": {"300 K": [-399, -208, -66, null], "600 K": [-488, -293, -120, null], "900 K": [-542, -345, -161, null]}}, "conductivity_over_relaxation_time_1e18_per_ohm_m_s": {"300 K": [0.058, 0.58, 5.5, null], "600 K": [0.056, 0.56, 5.4, null], "900 K": [0.055, 0.55, 5.3, null]}, "conductivity_over_relaxation_time_by_axis_1e18_per_ohm_m_s": {"best conducting": {"300 K": [0.06, 0.6, 5.8, null], "600 K": [0.059, 0.59, 5.7, null], "900 K": [0.058, 0.58, 5.6, null]}, "second": {"300 K": [0.057, 0.57, 5.5, null], "600 K": [0.056, 0.56, 5.4, null], "900 K": [0.054, 0.54, 5.2, null]}, "third": {"300 K": [0.056, 0.55, 5.3, null], "600 K": [0.054, 0.54, 5.2, null], "900 K": [0.052, 0.52, 5.1, null]}}, "fermi_level_above_the_conduction_band_bottom_eV": {"300 K": [-0.05, 0.02, 0.16, null], "600 K": [-0.16, -0.04, 0.14, null], "900 K": [-0.29, -0.11, 0.12, null]}, "conductivity_mass_in_electron_masses": {"300 K": [0.49, 0.49, 0.51, null], "600 K": [0.5, 0.5, 0.52, null], "900 K": [0.52, 0.52, 0.53, null]}, "seebeck_mass_in_electron_masses": {"300 K": [0.48, 0.48, 0.49, null], "600 K": [0.48, 0.48, 0.49, null], "900 K": [0.49, 0.49, 0.49, null]}, "highest_power_factor_over_relaxation_time_1e10_W_per_m_K2_s": {"300 K": 2.9, "600 K": 8.0, "900 K": 14}, "doping_at_that_power_factor_per_cm3": {"300 K": 3e+19, "600 K": 8e+19, "900 K": 1e+20}, "seebeck_coefficient_at_that_power_factor_microvolt_per_K": {"300 K": -129, "600 K": -135, "900 K": -136}, "gap_of_these_bands_eV": 6.72}, "ground_state": {"method": "r²SCAN", "program": "dft", "energy_above_hull_meV_per_atom": 16, "magnetic_order": "none"}, "notes_on_the_results": {"notes": ["The bands have a gap of 6.72 eV, against a gap of 6.72 eV without spin–orbit coupling.", "Within 0.3 eV of their bottom, the conduction bands have minima at Γ (one valley).", "A null Seebeck coefficient at one doping is where the Fermi level would lie over 0.5 eV beyond the gap, which wasn't calculated.", "The remaining notes are on the crystal's structure and ground state.", "The crystal's relaxation began in space group P2_1/c with 32 atoms in the primitive cell, and ended within 0.03 Å of the higher symmetry of space group C2/c."]}, "run_times": {"this_property": ["r²SCAN+SOC single point with band energies, 3 runs (16 atoms, 64 k-points): from 11 s (bands at 40 k-points) to 21 s (bands at 197 k-points) on 16 vCPUs, summing to 45 s.", "BoltzTraP2, band interpolation and Boltzmann transport (16 atoms, 7 bands, 275 irreducible k-points): 7 s on 4 vCPUs (AMD EPYC).", "BoltzTraP2, band interpolation and search for valleys (16 atoms, 7 bands, 275 irreducible k-points): 3 s on 4 vCPUs (AMD EPYC).", "Together these used 13 vCPU-minutes."]}}